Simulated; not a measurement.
{"material": "amorphous SiO₂/largely crystalline HfO₂ with an oxide layer of 75% Y and 25% Lu", "family": "dipole layers between amorphous silica and largely crystalline hafnia", "design": {"dopant": "Y", "codopant": "Lu", "share": 25}, "added_cations_1e14_per_cm2": {"Lu": 1.81, "Y": 5.44}, "method": "Learned potentials made this structure. NEP89 quenched the two films, and PET-MAD relaxed them, and then, with every mass set to 25 u, melted the middle of the stack at 5000 K, held it at 3200 K for 4.5 ps, cooled it to 1400 K in 9 ps and then to 100 K, and relaxed it. r²SCAN at 500 eV (PAW, Γ point, dipole correction) then relaxed it for up to 12 steps, towards 0.12 eV/Å. Atoms tagged 0 stayed where the potentials put them, and those tagged 2 moved as one body. The undoped stacks' and crystalline oxides' values were calculated beforehand in the DFT code, with the same PAW files. A threshold shift is the vacuum step of a blank, which is the same stack with a layer of HfO₂, less this stack's.", "check_against_measurements": "This method missed its check: for six elements, differences between mean shifts were 0.32 V off, where 0.25 was allowed and predicting no change gives 0.44. That supports a large change's direction, and not its size. The other quantities are unchecked. No measured shift was compared for Lu. Measured with Y alone, in other stacks: −0.14 V for 0.1 nm of its oxide, and −0.22 V for 0.7 nm (Zheng et al., IEEE Transactions on Electron Devices, 2022).", "limits": "There is no silicon channel, gate metal or fixed charge, and the layer was put at the interface by hand. The potentials have no explicit long-range electrostatics. PET-MAD's energies favour large dipoles more than r²SCAN's do, so it probably exaggerates differences between layers. The slab's free faces can set its gap. The melt's height is fixed by an assumed volume for each oxide, which the added thickness mostly repeats.", "note": "This is one small glass. Its step scatters from glass to glass by 0.6 to 1.2 V, depending on the layer, so only the mean of many is a prediction. A state's shares are as the DFT code divides it among the atoms, and another division would give other shares.", "zero_of_the_shifts": "The blank only adds HfO₂ to HfO₂, which should shift nothing, yet its vacuum step lies 0.26 ± 0.05 V from that of the stack with no layer, for an unknown cause. So the zero of these shifts is unsure by about that much, and those from the blank were mostly more negative than the measured ones.", "threshold_shift_of_all_cells_V": {"mean": -0.288, "standard_error": 0.077, "cells": 128, "mean_from_the_stack_with_no_layer": -0.024}, "r2SCAN": {"vacuum_step_hafnia_less_silica_eV": -0.866, "slab_gap_eV": 4.408, "highest_filled_state_shares": {"O": 0.95, "Si": 0.0, "Hf": 0.05, "Y": 0.0, "Lu": 0.0}, "lowest_empty_state_shares": {"O": 0.39, "Si": 0.0, "Hf": 0.47, "Y": 0.12, "Lu": 0.01}, "threshold_shift_V": -0.653, "largest_force_left_eV_per_angstrom": 0.077, "dopants": {"Lu": {"effective_coordination_number": 5.08, "oxygen_bond_angstrom": 2.194, "share_of_its_oxygens_on_Si": 0.27, "share_of_its_oxygens_on_Hf": 0.82}, "Y": {"effective_coordination_number": 5.64, "oxygen_bond_angstrom": 2.305, "share_of_its_oxygens_on_Si": 0.5, "share_of_its_oxygens_on_Hf": 0.65}}, "Si_O_Si_bridges": 40, "oxygens_on_one_Si": 16, "O_O_bonds": 0}, "structure_from_the_learned_potentials": {"cell_angstrom": [10.5, 10.5, 29.0], "elements": "O Si O Si O O O Si O O Si Si O O Si Si O Si O Si O O O O O O Si O O Si Si O Si O O O O O O O O O Si O Si Si Si Si O O O O O O O O Si Si O O O O Si Si O O Si O O O O Si O O Hf O Hf O O O O O O O Hf Hf O Hf O O O O O O O O O O O Hf O Hf O O O Hf Hf O Hf O Hf O O O O Hf O O O O O Hf Hf Hf O Hf O Hf O O O O O Hf Hf O Hf Hf Hf O Hf O Hf O Y O O Y O Y O Lu O O O Y O Lu O O Y O O Y", "tags": "10011010111001110001011000111001110010000001100101111000100010110011111012112111111111122212211122222221211122212221212122211111222121122221112211111111111111111111", "positions_angstrom": [[7.488, 9.374, 10.895], [8.084, 5.656, 6.625], [2.458, 1.23, 7.821], [2.186, 10.29, 14.824], [3.993, 6.093, 9.978], [4.621, 7.228, 5.53], [2.337, 3.137, 9.908], [8.967, 0.831, 7.209], [3.889, 7.449, 12.377], [5.887, 7.801, 10.325], [2.384, 1.876, 10.997], [7.81, 8.662, 6.827], [7.625, 8.585, 8.46], [8.272, 6.714, 10.696], [3.168, 6.431, 11.34], [6.534, 9.095, 9.539], [8.011, 5.58, 8.254], [2.859, 3.557, 5.792], [8.404, 7.239, 6.298], [10.471, 10.07, 12.712], [5.014, 1.647, 7.268], [1.433, 10.406, 13.359], [2.902, 1.243, 15.09], [6.356, 9.006, 6.195], [0.539, 3.223, 7.99], [4.599, 8.04, 7.994], [5.268, 2.242, 11.237], [9.481, 4.504, 10.319], [9.49, 0.824, 13.03], [5.016, 5.669, 5.944], [3.93, 6.607, 8.42], [9.64, 3.589, 13.082], [1.226, 7.385, 9.232], [2.657, 5.254, 12.356], [9.648, 1.973, 6.261], [4.716, 5.544, 7.522], [1.399, 0.859, 10.228], [10.43, 6.488, 8.978], [6.643, 5.344, 5.86], [5.637, 10.237, 8.783], [2.336, 6.854, 8.178], [2.965, 3.714, 7.404], [6.07, 1.26, 8.415], [6.344, 1.492, 12.206], [7.215, 7.783, 11.34], [10.417, 3.417, 6.471], [4.815, 8.59, 6.464], [9.344, 2.201, 13.829], [9.85, 0.458, 8.504], [10.237, 9.8, 11.134], [10.005, 2.071, 15.29], [1.81, 2.571, 12.329], [1.738, 7.034, 10.753], [3.967, 4.629, 5.197], [7.546, 1.38, 7.768], [0.984, 8.976, 9.069], [6.458, 1.539, 13.816], [3.644, 0.997, 6.679], [3.87, 9.921, 6.249], [9.304, 4.615, 6.24], [4.859, 3.577, 12.0], [1.226, 3.705, 5.488], [9.02, 5.805, 9.528], [10.453, 7.204, 14.005], [8.76, 9.914, 6.422], [3.258, 1.998, 5.432], [0.298, 10.3, 9.68], [7.122, 7.399, 12.906], [5.909, 2.211, 9.727], [9.09, 6.907, 14.866], [3.181, 9.048, 14.836], [2.073, 2.758, 8.356], [6.456, 6.845, 17.578], [3.152, 9.121, 21.981], [6.507, 3.206, 19.332], [1.2, 10.304, 16.176], [1.4, 8.007, 22.266], [7.207, 1.55, 17.694], [1.445, 0.307, 19.37], [2.876, 8.181, 18.107], [6.013, 5.019, 19.662], [6.646, 9.045, 19.094], [4.241, 0.208, 18.674], [1.346, 5.416, 19.038], [3.004, 1.573, 19.615], [4.796, 8.933, 18.207], [8.221, 8.654, 16.524], [10.151, 0.094, 23.369], [8.399, 4.191, 23.795], [4.898, 4.191, 23.803], [6.765, 0.072, 14.316], [8.402, 1.385, 23.744], [1.402, 9.445, 23.793], [10.298, 7.327, 17.8], [2.936, 2.27, 17.692], [9.844, 4.946, 16.531], [10.15, 9.121, 21.98], [8.399, 9.443, 23.795], [4.9, 6.634, 23.746], [3.152, 5.341, 23.371], [10.147, 1.344, 21.785], [3.152, 0.09, 23.372], [1.397, 6.635, 23.738], [8.416, 2.665, 20.048], [1.396, 1.387, 23.742], [10.208, 1.57, 19.62], [10.159, 6.415, 19.658], [1.369, 2.68, 20.194], [6.65, 0.092, 23.372], [3.153, 3.871, 21.98], [8.399, 2.756, 22.269], [4.79, 7.603, 19.96], [6.646, 3.872, 21.982], [3.152, 1.344, 21.789], [4.901, 9.442, 23.799], [1.34, 2.018, 16.427], [6.645, 6.595, 21.79], [5.835, 3.595, 17.359], [6.648, 9.123, 21.979], [5.766, 9.844, 16.69], [10.15, 6.593, 21.785], [8.399, 8.007, 22.269], [6.649, 5.34, 23.373], [3.491, 7.146, 14.276], [8.477, 5.596, 18.762], [8.563, 6.529, 16.861], [4.836, 2.523, 20.097], [5.299, 5.456, 16.559], [1.403, 4.193, 23.795], [3.152, 6.594, 21.788], [4.904, 1.385, 23.748], [8.56, 7.678, 20.212], [8.402, 6.632, 23.739], [2.94, 6.65, 19.497], [6.805, 6.826, 19.633], [10.151, 3.869, 21.98], [4.9, 8.004, 22.27], [1.402, 2.755, 22.268], [10.151, 5.341, 23.368], [10.111, 8.705, 13.492], [7.71, 10.065, 17.84], [1.777, 3.675, 15.501], [4.899, 2.754, 22.272], [6.649, 1.346, 21.788], [1.479, 5.427, 16.716], [3.697, 5.746, 17.774], [10.234, 6.119, 12.832], [0.628, 4.448, 11.668], [3.9, 5.219, 15.029], [4.916, 1.502, 16.721], [5.26, 2.284, 14.625], [6.825, 8.631, 14.88], [7.761, 2.502, 14.276], [5.206, 7.308, 15.284], [9.488, 10.356, 18.712], [8.533, 3.201, 16.588], [1.36, 6.938, 14.825], [0.908, 9.195, 18.141], [7.32, 5.16, 15.635], [3.885, 1.308, 11.148], [3.429, 3.428, 13.746], [1.274, 7.796, 20.104], [10.374, 2.44, 17.809], [8.196, 5.385, 13.506]]}, "structure_after_r2SCAN": {"cell_angstrom": [10.5, 10.5, 29.0], "elements": "O Si O Si O O O Si O O Si Si O O Si Si O Si O Si O O O O O O Si O O Si Si O Si O O O O O O O O O Si O Si Si Si Si O O O O O O O O Si Si O O O O Si Si O O Si O O O O Si O O Hf O Hf O O O O O O O Hf Hf O Hf O O O O O O O O O O O Hf O Hf O O O Hf Hf O Hf O Hf O O O O Hf O O O O O Hf Hf Hf O Hf O Hf O O O O O Hf Hf O Hf Hf Hf O Hf O Hf O Y O O Y O Y O Lu O O O Y O Lu O O Y O O Y", "tags": "10011010111001110001011000111001110010000001100101111000100010110011111012112111111111122212211122222221211122212221212122211111222121122221112211111111111111111111", "positions_angstrom": [[7.403, 9.31, 10.914], [8.084, 5.656, 6.625], [2.458, 1.23, 7.821], [2.096, 10.213, 14.642], [3.97, 6.037, 9.954], [4.621, 7.228, 5.53], [2.323, 3.112, 9.906], [8.967, 0.831, 7.209], [3.908, 7.446, 12.306], [5.863, 7.721, 10.22], [2.34, 1.836, 10.98], [7.81, 8.662, 6.827], [7.625, 8.585, 8.46], [8.242, 6.663, 10.679], [3.16, 6.423, 11.303], [6.507, 9.066, 9.524], [8.011, 5.58, 8.254], [2.859, 3.557, 5.792], [8.404, 7.239, 6.298], [10.355, 10.016, 12.605], [5.014, 1.647, 7.268], [1.339, 10.35, 13.183], [2.812, 1.158, 14.919], [6.356, 9.006, 6.195], [0.539, 3.223, 7.99], [4.599, 8.04, 7.994], [5.209, 2.224, 11.178], [9.477, 4.454, 10.251], [9.401, 0.803, 12.835], [5.016, 5.669, 5.944], [3.93, 6.607, 8.42], [9.59, 3.546, 12.964], [1.222, 7.39, 9.222], [2.618, 5.29, 12.357], [9.648, 1.973, 6.261], [4.716, 5.544, 7.522], [1.338, 0.834, 10.237], [10.43, 6.488, 8.978], [6.643, 5.344, 5.86], [5.637, 10.237, 8.783], [2.336, 6.854, 8.178], [2.965, 3.714, 7.404], [6.07, 1.26, 8.415], [6.297, 1.438, 12.091], [7.141, 7.701, 11.285], [10.417, 3.417, 6.471], [4.815, 8.59, 6.464], [9.266, 2.152, 13.677], [9.85, 0.458, 8.504], [10.134, 9.708, 11.041], [9.895, 1.956, 15.136], [1.758, 2.544, 12.294], [1.742, 7.053, 10.735], [3.967, 4.629, 5.197], [7.546, 1.38, 7.768], [0.984, 8.976, 9.069], [6.417, 1.45, 13.697], [3.644, 0.997, 6.679], [3.87, 9.921, 6.249], [9.304, 4.615, 6.24], [4.796, 3.553, 11.942], [1.226, 3.705, 5.488], [9.024, 5.786, 9.518], [10.337, 7.156, 13.87], [8.76, 9.914, 6.422], [3.258, 1.998, 5.432], [0.264, 10.275, 9.662], [6.975, 7.27, 12.827], [5.863, 2.243, 9.682], [8.988, 6.811, 14.709], [3.074, 8.963, 14.649], [2.073, 2.758, 8.356], [6.282, 6.743, 17.391], [2.984, 8.95, 21.736], [6.356, 3.035, 19.125], [1.091, 10.214, 15.973], [1.231, 7.836, 22.022], [7.034, 1.413, 17.538], [1.278, 0.138, 19.14], [2.709, 7.97, 17.826], [5.871, 4.862, 19.414], [6.449, 8.918, 18.878], [4.028, -0.015, 18.41], [1.171, 5.259, 18.837], [2.852, 1.382, 19.39], [4.637, 8.729, 17.908], [8.053, 8.515, 16.355], [9.982, -0.077, 23.125], [8.23, 4.02, 23.551], [4.729, 4.02, 23.558], [6.8, -0.003, 14.182], [8.233, 1.214, 23.5], [1.234, 9.274, 23.549], [10.166, 7.161, 17.56], [2.807, 2.141, 17.509], [9.692, 4.811, 16.274], [9.981, 8.95, 21.736], [8.23, 9.272, 23.551], [4.731, 6.463, 23.501], [2.983, 5.17, 23.127], [9.978, 1.173, 21.54], [2.984, -0.081, 23.128], [1.228, 6.464, 23.494], [8.271, 2.507, 19.821], [1.227, 1.216, 23.497], [10.057, 1.402, 19.396], [9.998, 6.264, 19.428], [1.219, 2.504, 19.959], [6.482, -0.079, 23.127], [2.984, 3.7, 21.736], [8.23, 2.585, 22.025], [4.612, 7.458, 19.721], [6.478, 3.701, 21.737], [2.983, 1.173, 21.545], [4.732, 9.271, 23.554], [1.211, 1.91, 16.262], [6.476, 6.424, 21.545], [5.719, 3.454, 17.148], [6.479, 8.952, 21.735], [5.632, 9.732, 16.461], [9.981, 6.422, 21.541], [8.23, 7.836, 22.025], [6.48, 5.169, 23.129], [3.348, 7.031, 14.146], [8.329, 5.436, 18.519], [8.4, 6.411, 16.661], [4.672, 2.351, 19.854], [5.157, 5.318, 16.414], [1.234, 4.022, 23.551], [2.983, 6.424, 21.543], [4.735, 1.214, 23.503], [8.393, 7.53, 19.958], [8.233, 6.461, 23.495], [2.78, 6.482, 19.282], [6.63, 6.68, 19.423], [9.982, 3.698, 21.736], [4.731, 7.833, 22.026], [1.233, 2.584, 22.023], [9.982, 5.17, 23.124], [9.99, 8.677, 13.426], [7.542, 9.936, 17.662], [1.652, 3.564, 15.339], [4.73, 2.583, 22.028], [6.48, 1.175, 21.543], [1.314, 5.327, 16.539], [3.547, 5.545, 17.62], [10.154, 6.098, 12.675], [0.603, 4.422, 11.612], [3.77, 5.112, 14.908], [4.78, 1.371, 16.565], [5.186, 2.137, 14.489], [6.637, 8.544, 14.742], [7.684, 2.472, 14.113], [5.002, 7.23, 15.228], [9.343, 10.201, 18.466], [8.402, 3.09, 16.447], [1.231, 6.877, 14.698], [0.766, 9.033, 17.897], [7.162, 5.086, 15.452], [3.84, 1.265, 11.104], [3.369, 3.319, 13.69], [1.108, 7.648, 19.861], [10.232, 2.33, 17.619], [8.11, 5.284, 13.372]]}, "run_times": ["melt and quench of 2 cells with the learned potential PET-MAD, 64 runs (164 atoms): 2,551 to 5,134 s each on 4 vCPUs (AMD EPYC, Intel Xeon).", "r²SCAN relaxation, 128 runs (164 atoms): 140 to 786 s each on 16 vCPUs (AMD EPYC, Intel Xeon).", "HSE06 single point, 4 runs (164 atoms): 558 to 772 s each on 16 vCPUs (AMD EPYC)."]}